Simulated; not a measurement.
{"formula": "Cu2ZnIn2S5", "space_group": "Cm", "property": "point defect", "of": {"defect": "Cr on Zn's site"}, "method": {"name": "DD-RSH-CAM supercell at one k-point, with the atoms held where r²SCAN left them after a search in PBEsol, and corrected for its size", "program": "VASP 6.6.1, with our DFT code for the band gap and the permittivities, and pydefect 0.10.1 for the correction", "known_error": "Only four levels of V to Ni in semiconductors were checked, which were 0.5 eV from measured ones on average and up to 1.2."}, "notes": ["Those differ slightly, which adds to the error of any difference between the runs, and can by itself fail a check.", "Charges from +4 to −2 were calculated, in a supercell of 50 atoms whose images lie 9.5 Å apart. There, at one mean-value k-point, away from Γ, VASP relaxed 39 defect structures with PBEsol, and then, with r²SCAN, the best at each charge that the defect held. A relaxation stops, often at its first step in the second functional, once it is predicted to gain under 4 meV more in the first or 8 meV in the second, and that gain is counted. One that runs out of steps may have up to 50 meV left. The size correction (after Kumagai and Oba) uses a static permittivity of 10.5 to 10.9 by axis, from our DFT code's perturbation theory with r²SCAN. That functional gives this crystal a direct gap of only 0.32 eV, so the permittivity is a rough one, from a coarse k-mesh that avoids the points of high symmetry.", "VASP then ran DD-RSH-CAM on five of the defect's structures and on the perfect cell, with the atoms held. Those are the states that were stable in r²SCAN or might become so, with any other spin that lay lowest in PBEsol but that neither of the two could hold, and the hybrid hasn't tested any other charge. The valence-band top is the perfect cell's highest level, moved by r²SCAN's step from its k-point to the true top, and the gap of 1.7 eV is DD-RSH-CAM's by our DFT code. DD-RSH-CAM's share of exact exchange falls from 100% at short range to 12% at long range, which is the inverse of the crystal's electronic permittivity, and is half way between at 0.4 Å. In our tests DD-RSH-CAM gives Cu₂O its measured gap, but makes those of CuCl, CuBr and CuI 0.5 to 0.8 eV too wide.", "The remaining notes are on the crystal's structure and ground state.", "r²SCAN puts Cu's and Ag's filled d levels too high, so such a compound's gap is typically 0.6 to 1.1 eV too narrow, and can close."], "caution": "Some of these results are doubtful; see the notes after them.", "structure": {"cell": {"a": 20.263, "b": 3.91, "c": 5.477, "beta": 105.68}, "sites": [["Cu", "2a", 0, 0, 0], ["Cu", "2a", 0.1998, 0, 0.2017], ["Zn", "2a", 0.4062, 0, 0.4154], ["In", "2a", 0.5965, 0, 0.6031], ["In", "2a", 0.8025, 0, 0.8183], ["S", "2a", 0.1005, 0, 0.3269], ["S", "2a", 0.3004, 0, 0.5311], ["S", "2a", 0.4963, 0, 0.7749], ["S", "2a", 0.7001, 0, 0.98], ["S", "2a", 0.9073, 0, 0.1755]], "relaxed_in": "r²SCAN", "starting_structure": "a calculated one from the Materials Project"}, "values": {}, "ground_state": {"method": "r²SCAN", "program": "our DFT code", "energy_above_hull_meV_per_atom": 12, "magnetic_order": "none"}, "notes_on_the_results": {"notes": ["Its levels in DD-RSH-CAM aren't settled, since not every run finished soundly.", "Counting from the valence-band top, the study from r²SCAN's energies, in HSE06's gap of 1.2 eV, has (+1/0) at 0.46 eV. That puts (+1/0) 0.70 eV below HSE06's conduction-band bottom.", "These further numbers aren't settled. By DD-RSH-CAM's own states, at +4, +2, 0 and −1, (+4/0) lies 0.73 eV above the valence-band top."]}, "run_times": {"this_property": ["Our DFT code, r²SCAN DFPT permittivity and Born charges with their ground state (10 atoms, 192 k-points, further k-points of its own for the field's response): 4.4 min on 4 vCPUs (Intel Xeon 6975P-C).", "Our DFT code, RPA@r²SCAN dielectric matrix at one q-point with its ground state (10 atoms, 6 k-points, 871 empty bands, 150 eV screening cutoff): 34 s on 16 vCPUs (AMD EPYC).", "Our DFT code, DD-RSH-CAM single point (10 atoms, 100 k-points): 4.2 min on 16 vCPUs (AMD EPYC).", "Our DFT code, r²SCAN single point (10 atoms, 48 k-points): 11 s on 4 vCPUs (Intel Xeon 6975P-C).", "Our DFT code, HSE06 single point (10 atoms, 100 k-points): 2.9 min on 16 vCPUs (AMD EPYC).", "Our DFT code, r²SCAN single point with band energies (10 atoms, 100 k-points, bands at 4 k-points): 15 s on 4 vCPUs (AMD EPYC).", "Our DFT code, r²SCAN DFPT permittivity and Born charges with their ground state (10 atoms, 48 k-points): 2.2 min on 16 vCPUs (AMD EPYC).", "Our DFT code, r²SCAN DFPT Γ-point phonons with their ground state (10 atoms, 48 k-points): 14 min on 16 vCPUs (AMD EPYC).", "pydefect, finite-size charge corrections, 41 runs: 1 to 6 s each on 4 vCPUs, summing to 1.7 min.", "Its runs, timed or not, include those on the perfect crystal, and the semilocal search for the defect's structures."]}}